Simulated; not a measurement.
{"formula": "Bi6TeO12", "space_group": "R-3", "property": "infrared spectrum", "method": {"name": "r²SCAN, from the harmonic vibrations at Γ and the Born charges", "program": "dft", "known_error": "In our tests of r²SCAN on 200 measured infrared and Raman lines of 41 crystals, half of the frequencies were within 1.6% and nine in ten within 7%, soft ones worst, but no intensity was compared with a measurement."}, "notes": ["By symmetry, the optical modes are 9Ag + 9Eg, seen in Raman spectra alone; and 9Au + 9Eu, seen in infrared spectra alone.", "The lines are at their harmonic, transverse frequencies. Stability away from Γ wasn't calculated. Only some are described one by one, mostly the strongest. Intensities are areas, averaged over directions and for a mole of the formula as it's written. A relative one has the largest as 100, and is null where symmetry forbids the line. Brackets give the direction of the field that is absorbed. Only the main shares of the kinetic energy are given. A line with no motion named may still stretch bonds.", "The values leave out spin–orbit coupling.", "The remaining notes are on the crystal's structure and ground state.", "With spin–orbit coupling a gap in r²SCAN is usually too narrow, so it needn't be nearer the real one than the gap without."], "caution": "Some of these results are doubtful; see the notes after them.", "structure": {"cell": {"a": 10.501, "c": 9.341}, "sites": [["Bi", "18f", 0.0459, 0.236, 0.6573], ["Te", "3a", 0, 0, 0], ["O", "18f", 0.0413, 0.1704, 0.8846], ["O", "18f", 0.0386, 0.1999, 0.3895]], "relaxed_in": "r²SCAN", "starting_structure": "a calculated one from the Open Quantum Materials Database"}, "values": {"infrared_active_lines": 18, "strongest_line_cm-1": 239, "its_intensity_km_per_mol": 3360, "total_intensity_km_per_mol": 19515, "highest_polar_longitudinal_frequency_cm-1": 682, "lines": [{"frequency_cm-1": 68, "symmetry": "Ag", "relative_intensity": null, "raman_active": true, "kinetic_energy": "Bi 96%"}, {"frequency_cm-1": 127, "symmetry": "Au (∥ c)", "relative_intensity": 44, "raman_active": false, "kinetic_energy": "Bi 57%, O 38%"}, {"frequency_cm-1": 161, "symmetry": "Au (∥ c)", "relative_intensity": 41, "raman_active": false, "kinetic_energy": "O 55%, Bi 44%"}, {"frequency_cm-1": 239, "symmetry": "Eu (⊥ c)", "relative_intensity": 100, "raman_active": false, "kinetic_energy": "O 91%"}, {"frequency_cm-1": 302, "symmetry": "Au (∥ c)", "relative_intensity": 51, "raman_active": false, "kinetic_energy": "O 70%, Te 26%"}, {"frequency_cm-1": 357, "symmetry": "Eu (⊥ c)", "relative_intensity": 83, "raman_active": false, "kinetic_energy": "O 57%, Te 41%"}, {"frequency_cm-1": 535, "symmetry": "Eu (⊥ c)", "relative_intensity": 43, "raman_active": false, "kinetic_energy": "O 96%"}, {"frequency_cm-1": 591, "symmetry": "Au (∥ c)", "relative_intensity": 65, "raman_active": false, "kinetic_energy": "O 92%", "motion": "stretches Te–O"}, {"frequency_cm-1": 612, "symmetry": "Eu (⊥ c)", "relative_intensity": 95, "raman_active": false, "kinetic_energy": "O 96%", "motion": "stretches Te–O"}, {"frequency_cm-1": 706, "symmetry": "Ag", "relative_intensity": null, "raman_active": true, "kinetic_energy": "O 100%", "motion": "stretches Te–O"}], "all_absorbing_lines_cm-1": [74, 80, 113, 127, 133, 161, 203, 216, 239, 262, 302, 308, 357, 416, 483, 535, 591, 612], "their_relative_intensities": [4, 0, 16, 44, 4, 41, 12, 12, 100, 2, 51, 7, 83, 0, 2, 43, 65, 95]}, "ground_state": {"method": "r²SCAN", "program": "dft", "energy_above_hull_meV_per_atom": 12, "magnetic_order": "none"}, "notes_on_the_results": {"notes": ["The second strongest line, at 612 cm⁻¹, is 95% as strong as the strongest, so a small error could make them change places.", "The Born charges, as means over directions and each element's atoms, are 4.31 for Bi, 6.00 for Te and −2.66 for O.", "The remaining notes are on the crystal's structure and ground state.", "Without spin–orbit coupling, a wide gap in r²SCAN of an oxide of Bi is typically within about 10% of the measured edge of absorption."]}, "run_times": {"this_property": ["r²SCAN DFPT Γ-point phonons, permittivity and Born charges with their ground state (19 atoms, 54 k-points, 96-point k-mesh for the field's response in a reduced basis): 5.3 min on 16 vCPUs (AMD EPYC)."]}}